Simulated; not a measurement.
{"formula": "Hf2ZrIn", "space_group": "P4/mmm", "property": "optical response and colour of a metal", "method": {"name": "r²SCAN", "program": "dft", "known_error": "In our tests on 21 metals, its reflectance near 633 nm missed the measured one by 4 percentage points in the median, but by 19 to 28 in copper, TiN and AuAl₂, and in an earlier test by 38 in VN."}, "notes": ["The spectrum is that of independent particles, without local fields or spin–orbit coupling. The free electrons' damping isn't calculated, but taken as 0.1 eV. The transitions between bands are smeared by 0.1 eV, and their lifetimes, which would smooth peaks and dips, are left out.", "A reflectance is a flat surface's at normal incidence, and the colour is that of its mirror reflection in daylight. They and ε are means over polarisations. The film is free-standing and has that mean ε, and the sunlight is AM1.5G. The sphere is far smaller than the wavelength, and a value for a range is a mean over photon energy.", "The lowest plasmon is taken as the first energy at which ε₁ rises through zero with an ε₂ under 2, or under 5 if that zero is sharp. The strongest peak of energy loss can lie far higher. Over 8 eV ε₁ often grazes zero, so the plasmon can be many eV wide, and another zero could have counted. Its energy hasn't been tested against measurement."], "structure": {"cell": {"a": 4.425, "c": 4.444}, "sites": [["Hf", "2e", 0, 0.5, 0.5], ["Zr", "1a", 0, 0, 0], ["In", "1c", 0.5, 0.5, 0]], "relaxed_in": "r²SCAN", "starting_structure": "a calculated one from the Open Quantum Materials Database"}, "values": {"unscreened_plasma_energy_of_free_electrons_eV": 3.72, "least_unscreened_plasma_energy_over_polarisations_eV": 3.66, "polarisation_of_plasmon_and_onset": "none, as they are those of the mean ε", "lowest_plasmon_eV": 14.77, "interband_onset_eV": null, "reflectance_percent": {"450 nm": 53, "550 nm": 56, "633 nm": 63, "650 nm": 64}, "permittivity_at_633_nm": {"ε1": -7.6, "ε2": 22}, "interband_ε2": {"0.5 eV": 55, "0.75 eV": 58, "1 eV": 59, "1.25 eV": 39, "1.5 eV": 30, "2 eV": 21, "3 eV": 14, "5 eV": 6.8}, "plasmonic_quality_−ε1/ε2_at_633_nm": 0.34, "colour_CIELAB": {"L*": 80, "a*": 4, "b*": 4, "C*": 6}, "sunlight_absorbed_by_an_opaque_piece_percent": 38, "daylight_through_a_10_nm_film_percent": 24, "width_of_hyperbolic_range_eV": 0.0, "absorption_of_a_small_sphere_in_water_um2_per_um3": {"400 to 700 nm": 16, "700 to 1350 nm": 4.1}, "mean_interband_ε2_from_800_to_2500_nm": 49}, "ground_state": {"method": "r²SCAN", "program": "dft", "energy_above_hull_meV_per_atom": 6, "magnetic_order": "none"}, "notes_on_the_results": {"notes": ["The free electrons' plasma energy is 3.72 eV (3.7 across c and 3.8 along c). The mean ε₁ first rises through zero at 0.49 eV, but with an ε₂ of 66 that is too damped to count as a plasmon. The lowest zero that is sharp, or has little loss, is the plasmon at 14.77 eV.", "Up to 8 eV, the mean ε₂ of the transitions between bands has local peaks of 63 at 0.9 eV and 9.9 at 7.2 eV. It is already over 1 at 0.3 eV, the lowest energy that is looked at, so no onset is given. A clear window, in which it stays under 1 just above the plasmon, is looked for only where the plasmon lies under 5 eV.", "The absorption of a small sphere of it in water has no strong, clear peak between 0.5 and 5 eV, but rises to 76 μm² per μm³ by 5 eV. The sphere's plasmon needs ε₁ near −3.5 and a small ε₂.", "From 6.78 eV to 7.06 eV, ε₁ is negative for one polarisation and positive for another, and that is the widest of several such stretches. But to count as hyperbolic it has to be larger in size than ε₂ in both, and no such range is 0.05 eV wide. Within that stretch it comes nearest at 6.99 eV, where ε is −0.95 + 9.5i across c and 0.94 + 9.6i along c."]}, "run_times": {"this_property": ["r²SCAN single point with independent-particle optics (4 atoms, 686 k-points, 80 bands, k·p interpolation between the k-points): 45 s on 4 vCPUs (AMD EPYC)."]}}